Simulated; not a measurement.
{"formula": "Sb2Te2Se", "space_group": "R-3m", "property": "point defect", "of": {"defect": "Te on Se's site"}, "method": {"name": "HSE06 supercell at one k-point, with the atoms held where r²SCAN+rVV10 left them after a search in PBEsol, and corrected for its size", "program": "VASP 6.6.1, with our DFT code for the band gap and the permittivities, and pydefect 0.10.1 for the correction", "known_error": "This sort of defect wasn't checked systematically, but donors' levels deeper than 0.1 eV were 0.3 eV from measured ones on average, and anion vacancies' 0.5 eV."}, "notes": ["An electron that might trap itself beside it wasn't sought. Only the nearest neighbours are listed, so longer bonds may be left out.", "The remaining notes are on the crystal's structure and ground state.", "The ground state's two gaps alone don't show whether spin–orbit coupling has inverted the bands.", "Without spin–orbit coupling, a narrow gap in r²SCAN+rVV10 of a compound of Sb, Te, Hg or Tl can be too wide as well as too narrow.", "With spin–orbit coupling a gap in r²SCAN+rVV10 is usually too narrow, unless the bands are inverted, so it needn't be nearer the real one than the gap without."], "caution": "Some of these results are doubtful; see the notes after them.", "values": {"host_band_gap_eV": 0.35, "stable_charges": [0], "transition_levels": []}, "structure": {"cell": {"a": 4.199, "c": 30.499}, "sites": [["Sb", "6c", 0, 0, 0.3919], ["Te", "6c", 0, 0, 0.218], ["Se", "3a", 0, 0, 0]], "relaxed_in": "r²SCAN+rVV10", "starting_structure": "a measured one from the Crystallography Open Database"}, "ground_state": {"method": "r²SCAN+rVV10", "program": "our DFT code", "energy_above_hull_meV_per_atom": 0, "magnetic_order": "none"}, "notes_on_the_results": {"notes": ["Charges from +2 to −2 were calculated, in a supercell of 50 atoms whose images lie 11.1 Å apart. There, at one mean-value k-point, away from Γ, VASP relaxed 13 defect structures with PBEsol, and then, with r²SCAN+rVV10, the best at each charge that the defect held. A relaxation stops, often at its first step in the second functional, once it is predicted to gain under 4 meV more in the first or 8 meV in the second, and that gain is counted. One that runs out of steps may have up to 50 meV left. The size correction (after Kumagai and Oba) uses a static permittivity of 20 to 151 by axis, from our DFT code's perturbation theory with r²SCAN. That functional gives this crystal a direct gap of only 0.21 eV, so the permittivity is a rough one, from a coarse k-mesh that avoids the points of high symmetry.", "VASP then ran HSE06 on one of the defect's structures and on the perfect cell, with the atoms held. Those are the states that were stable in r²SCAN or might become so, and the hybrid hasn't tested any other charge. The valence-band top is the perfect cell's highest level, moved by r²SCAN's step from its k-point to the true top, and the gap of 0.3 eV is HSE06's by our DFT code. These values leave out spin–orbit coupling, which narrows the ground state's gap by 0.11 eV.", "The defect is neutral at every Fermi level, with no level found in the gap. No positive state was found to be stable in the gap. No negative state was found to be stable in the gap.", "Counting from the valence-band top, the study from r²SCAN+rVV10's energies, in the same gap, has no level in the gap.", "At a charge of 0, it has 6 Sb at 3.10 Å, where Se had 6 Sb at 3.01 Å.", "The remaining notes are on the crystal's structure and ground state.", "Learned potentials relaxed some other structures of this formula and put them higher, and DFT didn't calculate them, so one may still be lower."]}, "run_times": {"this_property": ["Our DFT code, r²SCAN single point, 2 runs (5 atoms): 6 s (100 k-points) and 8 s (338 k-points) on 4 vCPUs (AMD EPYC).", "Our DFT code, r²SCAN single point with band energies, 4 runs (5 atoms): from 3 s (121 k-points, bands at 4 k-points) to 10 s (169 k-points, bands at 88 k-points) on 4 vCPUs (AMD EPYC), summing to 22 s.", "Our DFT code, HSE06 single point with band energies, 4 runs (5 atoms, 100 k-points): from 37 s (bands at 3 k-points) to 56 s (bands at 4 k-points) on 16 vCPUs (AMD EPYC), summing to 3.1 min.", "Our DFT code, r²SCAN DFPT permittivity and Born charges with their ground state (5 atoms, 64 k-points): 3.5 min on 4 vCPUs (AMD EPYC).", "Our DFT code, r²SCAN DFPT Γ-point phonons with their ground state (5 atoms, 64 k-points): 4.2 min on 4 vCPUs (AMD EPYC).", "pydefect, finite-size charge corrections, 12 runs: 2 to 3 s each on 4 vCPUs (AMD EPYC), summing to 27 s.", "Its runs, timed or not, include those on the perfect crystal, and the semilocal search for the defect's structures."]}}